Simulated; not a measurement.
{"formula": "C7H11MnN2O4P", "space_group": "P2_1", "property": "magnetic ordering temperature, exchange couplings and magnons", "method": {"name": "r²SCAN+rVV10 fit to collinear orders' energies, with a classical Monte Carlo", "program": "The DFT code and UppASD 6.0.2", "known_error": "On insulators in our tests, it came within a quarter of the measured ordering temperature for 8 of 17, and was mostly too high."}, "notes": ["These values belong to the calculated collinear order, which may well not be the real one, and another order would have others.", "The couplings are from the energies of collinear orders, with the relaxed crystal held. 11 runs were made, in cells of up to 104 atoms. The k-meshes have 12 to 24 points.", "The model leaves out anisotropy, which can hold a collinear order against a small gain.", "The Curie–Weiss temperature is much rougher than an ordering temperature, and can have the wrong sign where couplings compete.", "A coupling's neighbours are the number of such pairs that an atom of its first site has, on average.", "With the same couplings, quantum spins S would have mean-field and Curie–Weiss temperatures (S + 1)/S times as large as these classical ones.", "For Cr, Mn, Fe and Ni, r²SCAN's couplings are about 1.2 to 2.2 times too strong (judging by Alaei et al., arXiv:2504.15764). Classical spins order too low, which partly hides that in the temperature.", "The remaining notes are on the crystal's structure and ground state.", "Without a U, the gap in r²SCAN+rVV10 of a compound with moments on an open d shell can be several times too narrow.", "r²SCAN+rVV10 can choose the wrong magnetic order, or give one to a crystal that really has none."], "caution": "Some of these results are doubtful; see the notes after them.", "structure": {"cell": {"a": 5.071, "b": 10.105, "c": 9.32, "beta": 90.96}, "sites": [["N", "2a", 0.0185, 0, 0.1892], ["N", "2a", 0.2252, 0.7262, 0.7182], ["H", "2a", 0.0498, 0.5936, 0.3987], ["H", "2a", 0.0177, 0.9752, 0.8705], ["H", "2a", 0.1228, 0.3099, 0.7424], ["H", "2a", 0.1616, 0.9868, 0.4063], ["H", "2a", 0.1709, 0.9521, 0.1411], ["H", "2a", 0.2775, 0.0517, 0.9056], ["H", "2a", 0.2872, 0.1173, 0.3001], ["H", "2a", 0.3385, 0.4464, 0.7179], ["H", "2a", 0.3576, 0.3846, 0.4984], ["H", "2a", 0.4087, 0.7408, 0.3165], ["H", "2a", 0.4914, 0.3696, 0.2458], ["Mn", "2a", 0.1377, 0.6698, 0.959], ["C", "2a", 0.0981, 0.6512, 0.6201], ["C", "2a", 0.1102, 0.0599, 0.3235], ["C", "2a", 0.1578, 0.6551, 0.475], ["C", "2a", 0.1936, 0.4031, 0.7897], ["C", "2a", 0.3579, 0.7381, 0.4293], ["C", "2a", 0.4109, 0.8097, 0.6728], ["C", "2a", 0.4854, 0.8175, 0.5305], ["P", "2a", 0.3621, 0.3774, 0.9609], ["O", "2a", 0.0948, 0.0637, 0.868], ["O", "2a", 0.1683, 0.3106, 0.0616], ["O", "2a", 0.3885, 0.7988, 0.0687], ["O", "2a", 0.4275, 0.5186, 0.0111]], "relaxed_in": "r²SCAN+rVV10", "starting_structure": "a measured one from the Crystallography Open Database"}, "values": {"neel_temperature_K": null, "mean_field_temperature_K": null, "curie_weiss_temperature_K": -5.7, "model_keeps_the_order": false, "magnon_bandwidth_meV": null, "mean_spins_with_what_they_induce_μB": {"Mn": 5.0}, "chief_couplings": [{"pair": "Mn–Mn", "distance_Å": 5.07, "neighbours": 2, "spins": "parallel", "J_meV": -0.17}, {"pair": "Mn–Mn", "distance_Å": 5.3, "neighbours": 2, "spins": "opposed", "J_meV": -0.38}, {"pair": "Mn–Mn", "distance_Å": 6.29, "neighbours": 2, "spins": "opposed", "J_meV": -0.17}, {"pair": "Mn–Mn", "distance_Å": 9.32, "neighbours": 2, "spins": "parallel", "J_meV": 0.0}]}, "ground_state": {"method": "r²SCAN+rVV10", "program": "dft", "energy_above_hull_meV_per_atom": 150, "magnetic_order": "antiferromagnetic"}, "notes_on_the_results": {"notes": ["They are fitted to E = −Σ J e·e over pairs of unit vectors, so a positive J favours parallel spins. There are 4 couplings, out to 9.3 Å, which take in those of longer bonds. The fit has no separate term for one bond within that reach. The fit misses the energies by 0.00 meV per spin, where those energies span 1.1 meV per spin.", "All of one atom's couplings add up to: Mn +0.76 meV. In such a sum each counts as positive where it favours this order. In the model, parallel spins lie 1.1 meV per spin above this order, with the structure held.", "Cooled in UppASD, the model ends in a spiral or canted state, 0.05 meV per spin below this order. That gain is 10.7% of the cooled state's energy. In that state the Mn–Mn pairs at 5.07 Å that are parallel in this order have a mean cosine of −0.22, and the Mn–Mn pairs at 6.29 Å that are opposed in this order have a mean cosine of −0.23.", "In a classical Monte Carlo (UppASD) the cooled state orders at 0.92 K, against 3.3 K in mean field. Since that state isn't the collinear order that was calculated, neither of its temperatures is given as a value. In one direction its order has next to no stiffness, since its layers or chains are hardly coupled or since couplings cancel, and a lone layer or chain of such spins never quite orders. So the Monte Carlo's figure is only an estimate: the temperature at which the order spreads across the finite sample that was simulated, or across one of its layers. Whether and where the real crystal orders would depend on its anisotropy and on quantum fluctuations, which are left out.", "The remaining notes are on the crystal's structure and ground state.", "Its volume ends 5% smaller than in the measured structure from which it began. The calculation leaves out thermal and zero-point expansion."]}, "run_times": {"this_property": ["r²SCAN+rVV10 single point, 11 runs (spin-polarised): from 16 s (52 atoms, 24 k-points) to 44 s (104 atoms, 16 k-points) on 16 vCPUs (AMD EPYC), summing to 5.4 min.", "UppASD, classical Heisenberg Monte Carlo temperature scan with the model's ground state (2 spins and 8 couplings per cell, supercells of some thousands of spins): 24 s on 16 vCPUs (Intel Xeon).", "Together these used 93 vCPU-minutes."]}}